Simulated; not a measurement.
{"formula": "Mg3CdTe4", "space_group": "P-43m", "property": "a dopant's or impurity's charge states, levels and formation energy", "of": {"defect": "Nb on Mg's site"}, "series": ["Guests on Mg's site in Mg3CdTe4 (P-43m)", "Nb on Mg's site in different crystals"], "results": {"r²SCAN+rVV10": {"method": {"name": "r²SCAN+rVV10 supercell at one k-point, searched from several starting structures in PBEsol, corrected for its size, and set against HSE06's band edges, with the energies of the states that are stable or nearly so from a larger supercell of 96 atoms", "program": "VASP 6.6.1 for the supercells and the alignment of the band edges, and our DFT code for the host's permittivities, gap in HSE06 and competing phases, with our own scripts for the search, the relaxations and the size correction", "known_error": "As it's run here, against 33 measured levels of 4d and 5d metals on a site (21 in Si or Ge), this method was 0.18 eV off on average, or 14% of the gap (35% at worst), and mostly too high, where guessing mid-gap is 26% off. Any that it didn't find in the gap (5) count as at its edge. That passed our mark. The tests of the method as it's run here weren't blind: the calculation, and our rules for which values count, were refined after results on those cases had been seen, though nothing was fitted to them. Formation energies were checked only for 8 interstitial 3d metals in Si, and were 0.43 eV (16%) from measured ones on average, and mostly too low.", "formation_energies": "They are VASP's, all lowered by 0.02 eV, which is our DFT code's difference from it on single points at a charge of +1, each with its own elements. That is because VASP's PAW files here are lighter."}, "values": {"host_band_gap_in_HSE06_eV": 2.75, "stable_charges": [3, 2, 1, 0], "transition_levels": [{"charges": "+3/+2", "above_valence_band_eV": 0.07, "below_conduction_band_eV": 2.69}, {"charges": "+2/+1", "above_valence_band_eV": 0.4, "below_conduction_band_eV": 2.35}, {"charges": "+1/0", "above_valence_band_eV": 1.98, "below_conduction_band_eV": 0.78}], "formation_energy_with_fermi_level_at_valence_band_top_eV": {"+3": 0.03, "+2": 0.1, "+1": 0.49, "0": 2.47, "-1": 5.27, "-2": 8.05}, "formation_energy_with_fermi_level_in_mid_gap_eV": 1.87, "growth_for_these_energies": {"favours_the_defect": "most", "chemical_potentials_from_elements_at_0_K_eV": {"Nb": -0.17, "Mg": -1.2}, "in_equilibrium_with": ["solid Nb₉Te₈ (structure by analogy)", "solid Nb₃Te₄ from the Materials Project", "solid MgTe from the Materials Project"]}, "unpaired_electrons": {"+3": 0, "+2": 1, "+1": 2, "0": 3}}, "bader_charges": {"method": "Bader's partition of r²SCAN+rVV10's density in our DFT code, on VASP's structures and spins, in units of e. They are usually much smaller than formal charges.", "by_the_cell's_charge": {"+3": {"guest": 1.46, "atom_that_it_replaces": 1.6, "nearest_neighbours": [{"element": "Te", "count": 4, "mean_charge": -0.91, "in_the_perfect_crystal": -1.36}]}, "+2": {"guest": 1.38, "atom_that_it_replaces": 1.6, "nearest_neighbours": [{"element": "Te", "count": 4, "mean_charge": -1.02, "in_the_perfect_crystal": -1.36}]}, "+1": {"guest": 1.25, "atom_that_it_replaces": 1.6, "nearest_neighbours": [{"element": "Te", "count": 4, "mean_charge": -1.12, "in_the_perfect_crystal": -1.36}]}, "0": {"guest": 1.04, "atom_that_it_replaces": 1.6, "nearest_neighbours": [{"element": "Te", "count": 4, "mean_charge": -1.2, "in_the_perfect_crystal": -1.36}]}}}, "second_code": {"method": "Our DFT code repeated the stable states in r²SCAN+rVV10 as single points on VASP's structures and spins, with its own PAW files and its own energies of the elements. It then searched each for a lower electronic state, with the spin free and the atoms held. The structures, the band edges, any change in a larger supercell and any hydrogen-like estimate are taken from the first calculation, so those aren't checked.", "levels_above_valence_band": {"(+3/+2)": {"VASP_eV": 0.07, "dft_eV": 0.07, "difference_as_percent_of_the_gap": 0.1}, "(+2/+1)": {"VASP_eV": 0.4, "dft_eV": 0.4, "difference_as_percent_of_the_gap": -0.1}, "(+1/0)": {"VASP_eV": 1.98, "dft_eV": 1.98, "difference_as_percent_of_the_gap": 0.3}}, "formation_energy_from_the_elements_in_mid_gap": {"VASP_eV": 2.92, "dft_eV": 2.9, "difference_as_percent": -0.6}, "search_by_charge": {"+3": "It found no state more than 0.05 eV lower.", "+2": "It found no state more than 0.05 eV lower.", "+1": "It found no state more than 0.05 eV lower.", "0": "It found no state more than 0.05 eV lower."}}, "g0w0": {"method": "Our DFT code ran G₀W₀ from r²SCAN, without spin–orbit coupling, on the host's own cell, with a k-mesh of 3×3×3, and on the defect's closed shells, with the supercell's 48 sites and one k-point. A closed shell's quasiparticle gives the level with the atoms held, and our own code corrects that for the cell's size, taking its charge as a point. VASP's energy of the relaxation that follows is added where an electron leaves, and subtracted where one arrives. A level that takes several electrons at once is the mean of its steps. These levels weren't converged in the cell's size or checked against measurements, and a d or f level can depend strongly on the functional from which G₀W₀ starts.", "host's_gap_eV": 3.29, "levels": {"(+3/+2)": {"r²SCAN+rVV10's_level_as_percent_of_HSE06's_gap": 2, "G₀W₀'s_level_above_its_valence_band_eV": 0.38, "as_percent_of_its_gap": 12, "steps": [{"from_charge": 3, "to_charge": 2, "G₀W₀'s_level_with_the_atoms_held_eV": 0.51, "r²SCAN+rVV10's_relaxation_energy_eV": 0.21, "change_in_a_larger_supercell_eV": 0.08}]}}}}, "HSE06": {"method": {"name": "HSE06 supercell at one k-point, with the atoms relaxed from where r²SCAN+rVV10 left them after a search in PBEsol, and corrected for its size, with r²SCAN+rVV10's changes of energy in a larger supercell of 96 atoms", "program": "Our DFT code, after the semilocal runs in VASP 6.6.1, with our own scripts for the search, the relaxations and the size correction", "known_error": "As it's run here, against 33 measured levels of 4d and 5d metals on a site (21 in Si or Ge), this method was 0.12 eV off on average, or 10% of the gap (32% at worst), and mostly too high, where guessing mid-gap is 26% off. Any that it didn't find in the gap (6) count as at its edge. That passed our mark. The tests of the method as it's run here weren't blind: the calculation, and our rules for which values count, were refined after results on those cases had been seen, though nothing was fitted to them."}, "values": {"host_band_gap_eV": 2.75, "stable_charges": [2, 1, 0], "transition_levels": [{"charges": "+2/+1", "above_valence_band_eV": 0.25, "below_conduction_band_eV": 2.5}, {"charges": "+1/0", "above_valence_band_eV": 1.87, "below_conduction_band_eV": 0.88}], "capture_of_a_carrier": {"charge_before": 0, "captures": "hole", "zero_phonon_line_eV": 1.87, "relaxation_energy_eV": 0.29, "mean_phonon_energy_meV": 21, "huang_rhys_factor": 13.8, "classical_barrier_to_nonradiative_capture_eV": 2.2, "emission_peak_if_radiative_eV": 1.59, "emission_width_at_300_K_eV": 0.29}}}, "DD-RSH-CAM": {"method": {"name": "DD-RSH-CAM supercell at one k-point, with the atoms relaxed from where r²SCAN+rVV10 left them after a search in PBEsol, and corrected for its size, with r²SCAN+rVV10's changes of energy in a larger supercell of 96 atoms", "program": "Our DFT code, after the semilocal runs in VASP 6.6.1, with our own scripts for the search, the relaxations and the size correction", "known_error": "As it's run here, against 31 measured levels of 4d and 5d metals on a site (21 in Si or Ge), this method was 0.17 eV off on average, or 13% of the gap (32% at worst), and mostly too high, where guessing mid-gap is 25% off. Any that it didn't find in the gap (6) count as at its edge. That passed our mark. It gave no value for 2 more. The tests of the method as it's run here weren't blind: the calculation, and our rules for which values count, were refined after results on those cases had been seen, though nothing was fitted to them."}, "values": {"host_band_gap_eV": 3.36, "stable_charges": [2, 1, 0, -1, -2], "transition_levels": [{"charges": "+2/+1", "above_valence_band_eV": 0.35, "below_conduction_band_eV": 3.0}, {"charges": "+1/0", "above_valence_band_eV": 2.11, "below_conduction_band_eV": 1.25}, {"charges": "0/-1", "above_valence_band_eV": 3.23, "below_conduction_band_eV": 0.12}, {"charges": "-1/-2", "above_valence_band_eV": 3.27, "below_conduction_band_eV": 0.08}], "capture_of_a_carrier": {"charge_before": 0, "captures": "hole", "zero_phonon_line_eV": 2.11, "relaxation_energy_eV": 0.33, "mean_phonon_energy_meV": 21, "huang_rhys_factor": 15.7, "classical_barrier_to_nonradiative_capture_eV": 2.44, "emission_peak_if_radiative_eV": 1.78, "emission_width_at_300_K_eV": 0.31}}}}, "formation_energy_from_the_elements_in_mid_gap": {"about": "The guest comes from its element at 0 K, and any atom that it replaces returns to its own, so no compound limits their chemical potentials. The Fermi level is in the middle of HSE06's gap, and each method has its own lowest charge there. The elements have r²SCAN's structures and magnetic orders in each method, but for weak moments and moves worth under 0.05 eV, and any change that r²SCAN found in a larger supercell is added in each. Unless it's noted otherwise, the r²SCAN and rev-vdW-DF2 values are VASP's, shifted by our DFT code's difference from it on single points in r²SCAN. The HSE06 value comes from the same code and supercells as its levels, with no dispersion forces. The rev-vdW-DF2 value comes from single points in VASP on r²SCAN's structures and spins, at each charge within 0.5 eV of the lowest in r²SCAN. HSE06's and rev-vdW-DF2's formation energies haven't been checked against measurements. HSE06's value rests on elemental Nb, and a hybrid is poorly suited to a metal with partly filled d bands.", "r²SCAN+rVV10": {"program": "VASP, shifted towards our DFT code", "charge": 1, "energy_eV": 2.9}, "HSE06": {"program": "our DFT code", "charge": 1, "energy_eV": 2.71, "by_charge_with_fermi_level_at_valence_band_top_eV": {"+2": 1.08, "+1": 1.33, "0": 3.21}}, "rev-vdW-DF2": {"program": "VASP, shifted towards our DFT code", "charge": 1, "energy_eV": 3.27}, "agreement": {"on_the_sign": "they agree", "spread_eV": 0.56, "spread_as_percent_of_the_mean_size": 19}}, "explaining_quantities": {"about": "These are for the first supercell, and the charges that came out stable, except those whose energy is only an estimate. Each functional relaxes from the last one's structure, and stops once it's predicted to gain under 8 meV more (16 in r²SCAN, after its first step), so distances may be a few hundredths of an Å off its own minimum, or still the last one's. One k-point can split bonds that should be equal, by as much as 6% for a soft centre in a narrow gap, and so a splitting of that size doesn't show a real distortion. A guest's move off its site may be false too. Orbitals are Kohn–Sham ones at the supercell's one k-point, which misses the band edges, and count from that functional's own valence-band top with no correction for the cell's charge, so they aren't transition levels. The nearest atoms needn't all be bonded.", "host_band_edges_on_r²SCAN+rVV10's_structure_with_the_mean_potentials_aligned": {"r²SCAN+rVV10": {"valence_band_top_eV": 0.0, "conduction_band_bottom_eV": 2.4}, "HSE06": {"valence_band_top_eV": -0.29, "conduction_band_bottom_eV": 2.46}}, "host_static_permittivity_in_r²SCAN_principal_values": [7.9, 7.9, 7.9], "r²SCAN+rVV10": {"moments_and_shares": "within VASP's atomic spheres", "nearest_atoms_of_the_replaced_atom_Å": {"Te": [2.79, 2.78, 2.79, 2.79]}, "by_charge": {"+3": {"nearest_atoms_Å": {"Te": [2.66, 2.67, 2.67, 2.67]}, "guest_off_its_site_Å": 0.01, "largest_move_of_a_host_atom_Å": 0.24, "the_cell's_moment_μB": 0, "highest_filled_orbital": {"eV": -0.41, "percent_on_the_guest": 0}, "lowest_empty_orbital": {"eV": 0.68, "percent_on_the_guest": 77}}, "+2": {"nearest_atoms_Å": {"Te": [2.72, 2.72, 2.72, 2.72]}, "guest_off_its_site_Å": 0.01, "largest_move_of_a_host_atom_Å": 0.16, "the_cell's_moment_μB": 1, "moment_on_the_guest_μB": 0.81, "highest_filled_orbital": {"eV": 0.27, "percent_on_the_guest": 67}, "lowest_empty_orbital": {"eV": 0.69, "percent_on_the_guest": 76}}, "+1": {"nearest_atoms_Å": {"Te": [2.78, 2.78, 2.78, 2.78]}, "guest_off_its_site_Å": 0.0, "largest_move_of_a_host_atom_Å": 0.08, "the_cell's_moment_μB": 2, "moment_on_the_guest_μB": 1.48, "highest_filled_orbital": {"eV": 0.49, "percent_on_the_guest": 71}, "lowest_empty_orbital": {"eV": 1.87, "percent_on_the_guest": 74}}, "0": {"nearest_atoms_Å": {"Te": [2.83, 2.83, 2.84, 2.84]}, "guest_off_its_site_Å": 0.15, "largest_move_of_a_host_atom_Å": 0.17, "the_cell's_moment_μB": 3, "moment_on_the_guest_μB": 1.98, "highest_filled_orbital": {"eV": 1.75, "percent_on_the_guest": 77}, "lowest_empty_orbital": {"eV": 2.48, "percent_on_the_guest": 78}}}}, "HSE06": {"moments_and_shares": "Hirshfeld's and Voronoi's, in our DFT code", "nearest_atoms_of_the_replaced_atom_Å": {"Te": [2.79, 2.78, 2.79, 2.79]}, "by_charge": {"+2": {"nearest_atoms_Å": {"Te": [2.69, 2.69, 2.69, 2.69]}, "guest_off_its_site_Å": 0.01, "largest_move_of_a_host_atom_Å": 0.15, "the_cell's_moment_μB": 1, "moment_on_the_guest_μB": 0.9, "highest_filled_orbital": {"eV": 0.08, "percent_on_the_guest": 43}, "lowest_empty_orbital": {"eV": 1.25, "percent_on_the_guest": 60}}, "+1": {"nearest_atoms_Å": {"Te": [2.75, 2.75, 2.76, 2.76]}, "guest_off_its_site_Å": 0.01, "largest_move_of_a_host_atom_Å": 0.07, "the_cell's_moment_μB": 2, "moment_on_the_guest_μB": 1.7, "highest_filled_orbital": {"eV": 0.32, "percent_on_the_guest": 49}, "lowest_empty_orbital": {"eV": 2.41, "percent_on_the_guest": 54}}, "0": {"nearest_atoms_Å": {"Te": [2.8, 2.8, 2.8, 2.8]}, "guest_off_its_site_Å": 0.15, "largest_move_of_a_host_atom_Å": 0.15, "the_cell's_moment_μB": 3, "moment_on_the_guest_μB": 2.38, "highest_filled_orbital": {"eV": 1.67, "percent_on_the_guest": 57}, "lowest_empty_orbital": {"eV": 3.05, "percent_on_the_guest": 54}}}}, "DD-RSH-CAM": {"moments_and_shares": "Hirshfeld's and Voronoi's, in our DFT code", "nearest_atoms_of_the_replaced_atom_Å": {"Te": [2.78, 2.78, 2.78, 2.78]}, "by_charge": {"+2": {"nearest_atoms_Å": {"Te": [2.68, 2.69, 2.69, 2.69]}, "guest_off_its_site_Å": 0.01, "largest_move_of_a_host_atom_Å": 0.15, "the_cell's_moment_μB": 1, "moment_on_the_guest_μB": 0.95, "highest_filled_orbital": {"eV": -0.18, "percent_on_the_guest": 31}, "lowest_empty_orbital": {"eV": 1.8, "percent_on_the_guest": 58}}, "+1": {"nearest_atoms_Å": {"Te": [2.74, 2.74, 2.75, 2.75]}, "guest_off_its_site_Å": 0.01, "largest_move_of_a_host_atom_Å": 0.07, "the_cell's_moment_μB": 2, "moment_on_the_guest_μB": 1.73, "highest_filled_orbital": {"eV": 0.08, "percent_on_the_guest": 37}, "lowest_empty_orbital": {"eV": 3.03, "percent_on_the_guest": 53}}, "0": {"nearest_atoms_Å": {"Te": [2.82, 2.82, 2.82, 2.82]}, "guest_off_its_site_Å": 0.16, "largest_move_of_a_host_atom_Å": 0.17, "the_cell's_moment_μB": 3, "moment_on_the_guest_μB": 2.45, "highest_filled_orbital": {"eV": 1.48, "percent_on_the_guest": 56}, "lowest_empty_orbital": {"eV": 3.73, "percent_on_the_guest": 51}}, "-1": {"nearest_atoms_Å": {"Te": [2.82, 2.84, 2.85, 2.95], "Cd": [3.13]}, "guest_off_its_site_Å": 0.47, "largest_move_of_a_host_atom_Å": 1.11, "the_cell's_moment_μB": 4, "moment_on_the_guest_μB": 2.79, "highest_filled_orbital": {"eV": 1.75, "percent_on_the_guest": 31}, "lowest_empty_orbital": {"eV": 3.7, "percent_on_the_guest": 13}}, "-2": {"nearest_atoms_Å": {"Te": [2.85, 2.87, 2.87, 2.97], "Cd": [2.87]}, "guest_off_its_site_Å": 0.41, "largest_move_of_a_host_atom_Å": 1.75, "the_cell's_moment_μB": 3, "moment_on_the_guest_μB": 2.51, "highest_filled_orbital": {"eV": 2.08, "percent_on_the_guest": 12}, "lowest_empty_orbital": {"eV": 4.13, "percent_on_the_guest": 44}}}}}, "structure": {"host": {"relaxed_in": "r²SCAN+rVV10", "relaxed_by": "our DFT code", "cell": {"a": 6.458}, "sites": [["Mg", "3c", 0, 0.5, 0.5], ["Cd", "1a", 0, 0, 0], ["Te", "4e", 0.2529, 0.2529, 0.2529]], "starting_structure": "an ordered model of a disordered alloy, made by putting other elements into a structure from the Materials Project or the Crystallography Open Database and relaxing it with the learned potential PET-OMat"}, "defect_in_r²SCAN+rVV10": {"supercell_vectors_Å": [[6.458, -6.458, 6.458], [6.458, -6.458, -6.458], [6.458, 12.917, 0.0]], "the_16_nearest_atoms_from_the_guest_by_charge_Å": {"+3": [["Te", 1.52, -1.55, -1.54], ["Te", 1.53, 1.54, 1.54], ["Te", -1.52, 1.55, -1.55], ["Te", -1.53, -1.55, 1.54], ["Mg", 3.28, 0.1, -3.27], ["Mg", -3.28, -0.11, -3.27], ["Mg", 3.29, -3.3, 0.08], ["Mg", -3.3, 3.29, 0.08], ["Mg", 3.32, -0.07, 3.27], ["Mg", -3.32, 0.07, 3.27], ["Mg", 3.32, 3.28, -0.1], ["Mg", -3.32, -3.28, -0.1], ["Cd", 0.18, 3.36, -3.34], ["Cd", -0.12, 3.37, 3.33], ["Cd", -0.17, -3.36, -3.34], ["Cd", 0.11, -3.38, 3.33]], "+2": [["Te", 1.56, 1.55, 1.6], ["Te", -1.55, -1.56, 1.6], ["Te", 1.55, -1.56, -1.6], ["Te", -1.55, 1.56, -1.61], ["Mg", -3.26, -0.09, -3.25], ["Mg", 3.27, 0.07, -3.25], ["Mg", -3.26, 3.26, 0.05], ["Mg", 3.28, 3.24, -0.06], ["Mg", 3.26, -3.27, 0.05], ["Mg", -3.27, -3.26, -0.06], ["Mg", -3.29, 0.05, 3.25], ["Mg", 3.3, -0.06, 3.25], ["Cd", 0.13, 3.31, -3.3], ["Cd", -0.08, 3.32, 3.29], ["Cd", -0.11, -3.32, -3.29], ["Cd", 0.09, -3.34, 3.29]], "+1": [["Te", 1.62, 1.59, 1.6], ["Te", -1.62, -1.6, 1.6], ["Te", -1.62, 1.6, -1.6], ["Te", 1.62, -1.6, -1.6], ["Mg", 3.25, 0.04, -3.24], ["Mg", -3.25, -0.05, -3.24], ["Mg", 3.24, -3.26, 0.04], ["Mg", 3.26, 3.24, -0.04], ["Mg", -3.25, 3.25, 0.04], ["Mg", -3.26, -3.25, -0.04], ["Mg", 3.26, -0.04, 3.25], ["Mg", -3.26, 0.03, 3.25], ["Cd", 0.06, 3.26, -3.26], ["Cd", -0.05, 3.27, 3.26], ["Cd", -0.06, -3.27, -3.26], ["Cd", 0.04, -3.28, 3.26]], "0": [["Te", 1.79, -1.65, -1.45], ["Te", -1.78, 1.67, -1.43], ["Te", 1.67, 1.54, 1.7], ["Te", -1.68, -1.52, 1.71], ["Cd", 0.0, -3.18, -3.03], ["Cd", 0.01, 3.2, -3.03], ["Mg", -3.3, 0.01, -3.09], ["Mg", 3.31, 0.02, -3.1], ["Mg", -3.26, -3.2, 0.14], ["Mg", 3.26, 3.23, 0.14], ["Cd", -0.03, -3.18, 3.32], ["Cd", 0.04, 3.19, 3.33], ["Mg", 3.33, -3.27, 0.19], ["Mg", -3.33, 3.3, 0.19], ["Mg", 3.26, -0.02, 3.38], ["Mg", -3.27, 0.05, 3.39]]}}}, "notes": {"on all the methods": ["Charges from +3 to −3 were calculated, in a supercell of 48 atoms whose images lie 11.2 Å apart. There, at one mean-value k-point, away from Γ, VASP relaxed 71 defect structures with PBEsol, and then, with r²SCAN+rVV10, the best at each charge that the defect held. A relaxation stops, often at its first step in the second functional, once it is predicted to gain under 4 meV more in the first or 8 meV in the second (16 after its first step), and that gain is counted. One that runs out of steps may have up to 50 meV left. The size correction (after Kumagai and Oba) uses a static permittivity of 7.9. Of the structures in PBEsol, 28 began from random distortions, at charges of +3, +2, +1, 0 and −1. Where PBEsol left other forms near the best there, the lowest few were relaxed in r²SCAN+rVV10 too. Last, six in PBEsol began from the best structure of a nearby charge, which led to a lower state at a charge of −1. That stage, with its finds carried to nearby charges, lowered the first supercell's own state by 0.13 eV at −1. Afterwards the best structure was relaxed again in r²SCAN+rVV10 with another net moment: 3 μB at −2. Such starting structures were picked by the spins that a hybrid or a second code had found in a first pass, by close d orbitals, or by the next charge's new spin. That gave a lower state, in the first supercell by 0.45 eV at −2 (from 1 to 3 μB).", "Only the nearest neighbours are listed, so longer bonds may be left out.", "Every value leaves out spin–orbit coupling, which in r²SCAN+rVV10 narrows the host's gap by 0.26 eV (11%).", "The host was relaxed with its symmetry kept. On a coarser k-mesh that both codes took, VASP's gap with the supercell's PAW files differs from our DFT code's in HSE06 by −0.081 eV (−3.0%), and in DD-RSH-CAM by −0.085 eV (−2.5%). The conduction-band bottom is set by our DFT code's gap, so depths below it from VASP's cells would change by as much against VASP's own.", "DD-RSH-CAM's share of exact exchange comes from the electronic permittivity in r²SCAN, and wasn't made self-consistent. Fitted to the screening in the random-phase approximation on r²SCAN's bands, its inverse range is 1.11 Å⁻¹.", "The search can still miss a lower structure. In 91 settled defects of a random sample, twelve further random starting structures at each charge that they held lowered the least energy at some Fermi level by over 0.1 eV in 11, in r²SCAN's first supercell. The median of those falls was 0.4 eV (17% of the gap), and the largest 1.9 eV. Counting unstable charges too, 27 of 424 states fell by over 0.1 eV. This record's values include no such further random structures.", "At a charge of −1, the search's last stage replaced its earlier state, for a gain of under 0.5 eV. That earlier state could still be the lower in a larger supercell or a hybrid.", "To scale any error here, 0.1 eV is 3.6% of this crystal's gap in HSE06. The tests and other runs of ours that the methods' notes cite mostly used earlier builds of the programs."], "on r²SCAN+rVV10": ["Aligned by the mean electrostatic potential, HSE06's valence-band top lies 0.29 eV below r²SCAN+rVV10's, and its conduction-band bottom 0.06 eV above r²SCAN+rVV10's, whose gap is 2.40 eV with the supercell's settings. Unless it is said below, a deep level stays put while those edges move, so its depth changes by that edge's shift.", "With r²SCAN+rVV10, VASP also relaxed the states that are stable or nearly so in a larger supercell, of 96 atoms whose images lie 15.8 Å apart, and corrected them likewise. That changed their energies by −0.10 eV at +3, −0.02 eV at +2, −0.03 eV at +1, 0.00 eV at 0, −0.01 eV at −1 and −0.07 eV at −2. The results include those changes, while the structures and the relaxation that follows a capture are the first cell's. Any other charge takes the change of the nearest one that was repeated. Counting from the valence-band top, the first cell alone gave (+2/+1) at 0.40 eV; (+1/0) at 1.95 eV.", "No negative state was found to be stable in the gap (though the crossing (0/−1) lies only 0.04 eV inside the conduction band).", "At a charge of +3, it has 4 Te at 2.67 Å, where Mg had 4 Te at 2.79 Å. At a charge of +2, with one unpaired electron and 87% of the atoms' spin on one Nb, it has 4 Te at 2.72 Å, where Mg had 4 Te at 2.79 Å. At a charge of +1, with two unpaired electrons and 91% of the atoms' spin on one Nb, it has 4 Te at 2.78 Å, where Mg had 4 Te at 2.79 Å. At a charge of 0, with three unpaired electrons and 91% of the atoms' spin on one Nb, it has 4 Te at 2.84 Å, where Mg had 4 Te at 2.79 Å.", "These energies put the crystal 1 meV per atom above its competing phases of other formulas, which is within the functional's error, so it is taken as level with them, which narrows the chemical potentials' range or fixes them.", "Of that relaxation, 0.09 eV is the correction for the cell's size, mostly for the ions' polarisation beyond it. The motion and its forces are only those within the cell. By the forces that set off that motion, the phonons' mean energy is 19 meV, and so the Huang–Rhys factor is 17. That makes the band 0.18 eV wide at half its height in the cold, and 0.31 eV at 300 K. The two states' parabolas cross 2.1 eV up, which is the classical barrier to capture without light. Any error in HSE06's gap passes into these energies. Stiff modes rule the phonons' mean energy, so the Huang–Rhys factor is a lower bound. This isn't the light of a transition within Nb's own d or f shells, which wasn't calculated. In our tests of an earlier version of this method in GaN, emission peaks were 0.15 to 0.9 eV too low, or 4 to 26% of its gap.", "Where Nb has a partly filled d or f shell, its levels are less sure, since r²SCAN misplaces such a shell. That near the valence-band top, and at so high a charge, (+3/+2) may not lie in the gap at all, given the error of the correction for the cell's size.", "With the Fermi level at the valence-band top, the formation energy is 11.89 eV at a charge of −3. By these runs that charge is never stable, and in a larger cell the defect may not keep it.", "The size correction reaches 2.0 eV in the first supercell, so the energy at a charge of +3 is less sure. The level (+3/+2) lies inside r²SCAN's own valence band, and would leave the gap if it moved with that edge to HSE06's. HSE06 often makes so wide a gap too narrow, by a few tenths of an eV or, in the widest, by over 2 eV, so levels may lie further from one edge or both than is given, and one just inside the true gap may be missed. The edges' error also passes into the formation energies of charged states, and of those with a shallow or localised carrier.", "The chemical potentials rest on energies at 0 K in r²SCAN+rVV10, by our DFT code, of the elements, the host and any competing phases, each relaxed within its symmetry and searched for lower magnetic states in small cells. Those phases were picked from lists of known and predicted crystals by earlier calculations and learned potentials' estimates, so one may have been missed. Unmeasured cells that seem to be only the host with a little of the guest weren't counted.", "The potentials depend on a compound of which our lists have no measured structure. If it isn't really so stable, the defect would usually cost less."], "on HSE06": ["Our DFT code then relaxed the perfect cell and nine of the defect's structures in HSE06, on the same lattice but without dispersion forces. The perfect cell's atoms hardly moved. The valence-band top and the gap of 2.75 eV are HSE06's by our DFT code for the crystal's own cell, whose atoms were relaxed likewise, but on a k-mesh and with its symmetry kept. That hardly changed the gap.", "At each structure's end our DFT code searched for a lower electronic state, with the net spin free. The atoms were held in that search, so it can miss a state that is lower only once they have moved. For the states that count it found none more than 0.03 eV lower.", "With r²SCAN+rVV10, VASP also relaxed the states that are stable or nearly so in a larger supercell, of 96 atoms whose images lie 15.8 Å apart, and corrected them likewise. That changed their energies by −0.10 eV at +3, −0.02 eV at +2, −0.03 eV at +1, 0.00 eV at 0, −0.01 eV at −1 and −0.07 eV at −2. HSE06 wasn't run in that cell, and its energies at those charges are given the same changes. Any other charge takes the change of the nearest one that was repeated.", "As the Fermi level rises through the gap, the defect's charge goes from +2 to +1, then 0. (+2/+1) lies 0.25 eV above the valence-band top and 2.50 eV below the conduction-band bottom. (+1/0) lies 1.87 eV above the valence-band top and 0.88 eV below the conduction-band bottom. No negative state was found to be stable in the gap (though the crossing (0/−1) lies only 0.09 eV inside the conduction band).", "At a charge of +2, with one unpaired electron and 89% of the atoms' spin on one Nb, it has 4 Te at 2.69 Å, where Mg had 4 Te at 2.79 Å. At a charge of +1, with two unpaired electrons and 85% of the atoms' spin on one Nb, it has 4 Te at 2.76 Å, where Mg had 4 Te at 2.79 Å. At a charge of 0, with three unpaired electrons and 79% of the atoms' spin on one Nb, it has 4 Te at 2.80 Å, where Mg had 4 Te at 2.79 Å.", "The defect's own relaxation in HSE06 gained 0.04 eV at +3, 0.03 eV at +2, 0.01 eV at +1, 0.01 eV at 0, 0.01 eV at −1, 0.01 eV at −2 and 0.01 eV at −3.", "At a charge of 0 the defect can capture a hole from the valence-band top, which frees 1.87 eV. The atoms then move, by 4.9 amu^½ Å in mass-weighted distance, and give 0.29 eV to phonons, so the emission peaks at 1.59 eV. Of that relaxation, 0.09 eV is the correction for the cell's size, mostly for the ions' polarisation beyond it. The motion and its forces are only those within the cell. By the forces that set off that motion, the phonons' mean energy is 21 meV, and so the Huang–Rhys factor is 14. That makes the band 0.18 eV wide at half its height in the cold, and 0.29 eV at 300 K. The two states' parabolas cross 2.2 eV up, which is the classical barrier to capture without light. Any error in HSE06's gap passes into these energies. Stiff modes rule the phonons' mean energy, so the Huang–Rhys factor is a lower bound. This isn't the light of a transition within Nb's own d or f shells, which wasn't calculated. This hybrid's light, as it's calculated here, wasn't checked against measurement.", "Where Nb has a partly filled d or f shell, its levels are less sure, since its starting structures and spins come from semilocal functionals, and a hybrid too can misplace such a shell. That near the valence-band top, and at so high a charge, (+2/+1) may not lie in the gap at all, given the error of the correction for the cell's size.", "HSE06 often makes so wide a gap too narrow, by a few tenths of an eV or, in the widest, by over 2 eV, so levels may lie further from one edge or both than is given, and one just inside the true gap may be missed."], "on DD-RSH-CAM": ["Our DFT code then relaxed the perfect cell and nine of the defect's structures in DD-RSH-CAM, on the same lattice but without dispersion forces. The perfect cell's atoms moved by up to 0.01 Å, which gained 0.00 eV, and the defect's structures were given the same moves beforehand. The valence-band top and the gap of 3.36 eV are DD-RSH-CAM's by our DFT code for the crystal's own cell, whose atoms were relaxed likewise, but on a k-mesh and with its symmetry kept. That narrowed the gap by 0.01 eV. DD-RSH-CAM's share of exact exchange falls from 100% at short range to 18% at long range, which is the inverse of the crystal's electronic permittivity, and is half way between at 0.4 Å.", "At each structure's end our DFT code searched for a lower electronic state, with the net spin free. The atoms were held in that search, so it can miss a state that is lower only once they have moved. For the states that count it found none more than 0.03 eV lower.", "With r²SCAN+rVV10, VASP also relaxed the states that are stable or nearly so in a larger supercell, of 96 atoms whose images lie 15.8 Å apart, and corrected them likewise. That changed their energies by −0.10 eV at +3, −0.02 eV at +2, −0.03 eV at +1, 0.00 eV at 0, −0.01 eV at −1 and −0.07 eV at −2. DD-RSH-CAM wasn't run in that cell, and its energies at those charges are given the same changes. Any other charge takes the change of the nearest one that was repeated.", "As the Fermi level rises through the gap, the defect's charge goes from +2 to +1, then 0, then −1, then −2. (+2/+1) lies 0.35 eV above the valence-band top and 3.00 eV below the conduction-band bottom. (+1/0) lies 2.11 eV above the valence-band top and 1.25 eV below the conduction-band bottom. (0/−1) lies 3.23 eV above the valence-band top and 0.12 eV below the conduction-band bottom. (−1/−2) lies 3.27 eV above the valence-band top and 0.08 eV below the conduction-band bottom.", "That puts (+3/+2) 2.69 eV, (+2/+1) 2.35 eV and (+1/0) 0.78 eV below HSE06's conduction-band bottom.", "At a charge of +2, with one unpaired electron and 92% of the atoms' spin on one Nb, it has 4 Te at 2.69 Å, where Mg had 4 Te at 2.78 Å. At a charge of +1, with two unpaired electrons and 86% of the atoms' spin on one Nb, it has 4 Te at 2.74 Å, where Mg had 4 Te at 2.78 Å. At a charge of 0, with three unpaired electrons and 82% of the atoms' spin on one Nb, it has 4 Te at 2.82 Å, where Mg had 4 Te at 2.78 Å. At a charge of −1, with four unpaired electrons and 70% of the atoms' spin on one Nb, it has 4 Te at 2.82 to 2.95 Å and 1 Cd at 3.13 Å, where Mg had 4 Te at 2.78 Å, and lies 0.5 Å off the site, and one Cd atom has moved 1.1 Å towards the defect's site. At a charge of −2, with three unpaired electrons and 81% of the atoms' spin on one Nb, it has 4 Te at 2.85 to 2.97 Å and 1 Cd at 2.87 Å, where Mg had 4 Te at 2.78 Å, and lies 0.4 Å off the site, and one Cd atom has moved 1.8 Å towards the defect's site.", "The defect's own relaxation in DD-RSH-CAM gained 0.05 eV at +3, 0.04 eV at +2, 0.01 eV at +1, 0.01 eV at 0, 0.01 eV at −1, 0.01 eV at −2 and 0.02 eV at −3.", "At a charge of 0 the defect can capture a hole from the valence-band top, which frees 2.11 eV. The atoms then move, by 5.0 amu^½ Å in mass-weighted distance, and give 0.33 eV to phonons, so the emission peaks at 1.78 eV. Of that relaxation, 0.10 eV is the correction for the cell's size, mostly for the ions' polarisation beyond it. The motion and its forces are only those within the cell. By the forces that set off that motion, the phonons' mean energy is 21 meV, and so the Huang–Rhys factor is 16. That makes the band 0.19 eV wide at half its height in the cold, and 0.31 eV at 300 K. The two states' parabolas cross 2.4 eV up, which is the classical barrier to capture without light. Any error in DD-RSH-CAM's gap passes into these energies. Stiff modes rule the phonons' mean energy, so the Huang–Rhys factor is a lower bound. This isn't the light of a transition within Nb's own d or f shells, which wasn't calculated. This hybrid's light, as it's calculated here, wasn't checked against measurement.", "Where Nb has a partly filled d or f shell, its levels are less sure, since its starting structures and spins come from semilocal functionals, and a hybrid too can misplace such a shell. That near the conduction-band bottom, and at so high a charge, (−1/−2) may not lie in the gap at all, given the error of the correction for the cell's size.", "The charge −1 is stable by only 0.02 eV, which is within this method's error, so it may not be stable at all."]}, "run_times": ["HSE06 single point, with a search for lower states, in our DFT code, 2 runs (48 atoms): 160 to 490 s each on 8 vCPUs (AMD EPYC, Intel Xeon).", "HSE06 relaxation, with a search for lower states, in our DFT code, 10 runs (48 atoms): 78 to 2,750 s each on 8 vCPUs (AMD EPYC, Intel Xeon).", "HSE06 band edges of the host in our DFT code (8 atoms): 6 s on 16 vCPUs (AMD EPYC).", "HSE06 relaxation of the host's own cell in our DFT code (8 atoms): 12 s on 8 vCPUs (Intel Xeon).", "HSE06 band edges of the host in our DFT code (8 atoms): 13 s on 8 vCPUs (Intel Xeon).", "DD-RSH-CAM single point, with a search for lower states, in our DFT code, 2 runs (48 atoms): 216 to 557 s each on 8 vCPUs (AMD EPYC, Intel Xeon).", "DD-RSH-CAM relaxation, with a search for lower states, in our DFT code, 10 runs (48 atoms): 153 to 3,754 s each on 8 vCPUs (AMD EPYC, Intel Xeon).", "DD-RSH-CAM band edges of the host in our DFT code (8 atoms): 9 s on 16 vCPUs (AMD EPYC).", "DD-RSH-CAM relaxation of the host's own cell in our DFT code (8 atoms): 51 s on 8 vCPUs (Intel Xeon).", "DD-RSH-CAM band edges of the host in our DFT code (8 atoms): 52 s on 8 vCPUs (Intel Xeon).", "HSE06 single point of a reference in our DFT code, 2 runs (1 to 2 atoms): 17 to 20 s each on 8 vCPUs (AMD EPYC).", "r²SCAN+rVV10 single point, with a search for lower states, in our DFT code, 5 runs (48 atoms): 105 to 368 s each on 8 vCPUs (Intel Xeon).", "r²SCAN+rVV10 single point of a reference in our DFT code, 2 runs (1 to 2 atoms): 4 s each on 8 vCPUs (AMD EPYC).", "G₀W₀ of the host in our DFT code (8 atoms): 9 s on 16 vCPUs (AMD EPYC).", "G₀W₀ of a doped supercell in our DFT code (48 atoms): 276 s on 16 vCPUs (Intel Xeon)."]}